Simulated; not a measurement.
{"title": "Selective deposition: binding and first reactions of Hf(OtBu)₄ [tetrakis(tert-butoxo)hafnium] on chlorinated monoclinic HfO₂(-111), with 2.3 terminal Cl and 6.9 bridging Cl per nm²", "notation": "A star marks what is bound to the surface. OtBu is tert-butoxo.", "series": [{"series": "Selective deposition: Hf(OtBu)₄ [tetrakis(tert-butoxo)hafnium] on each surface", "what_changes": "the surface"}, {"series": "Selective deposition: each precursor on chlorinated monoclinic HfO₂(-111), with 2.3 terminal Cl and 6.9 bridging Cl per nm²", "what_changes": "the precursor"}], "method": {"slab": "The slab was cut from the bulk crystal, with 3 trilayers, of which the lowest is held. Some of the top layer's O were each exchanged for two Cl, at places that were sought with the learned potential PET-MAD and ranked in r²SCAN+rVV10. Its back has the same ending, which is held too. For this record DFT relaxed all but the 42 held atoms of the slab's 120 (Hf₃₆O₆₀Cl₂₄), in a periodic cell of 11.87 by 12.09 Å at 114° (1.31 nm²) that is 35 Å high.", "dft": "Plane-wave PAW DFT, with a cutoff of 540 eV (around which the plane waves fade out), the Γ point alone, Gaussian smearing of 0.01 eV and a dipole correction. Each gas is one molecule in a box, at the same cutoff. Structures were converged on r²SCAN+rVV10's own forces, to 0.03 eV/Å unless a doubt says otherwise, by our optimiser, in which a learned potential only chooses the next point. Each energy is then a single point with a search for lower electronic states, magnetic ones included. The values in HSE06-D3(BJ), optB88-vdW, rev-vdW-DF2 and ωB97M-V are such single points on r²SCAN+rVV10's structures, and not those methods' own minima or saddles.", "search_for_poses": "Poses of the whole molecule were proposed by the learned potential PET-MAD-S 1.6.0 and another learned potential, from 240 starts and by brief heating. DFT relaxed 6 of the lowest. The bound state is the lowest that stayed whole, of those and of the reactions' own starts, and a lower one may exist.", "search_for_reactions": "The sorts of reaction were chosen by rule, from the molecule's groups and the face's sites. Each was searched with the potential PET-MAD (PET-MAD-S 1.6, learned from r²SCAN without spin), with D3(BJ) added, from many docked starts at a few sites of each kind and from the lowest poses, by climbing from half-made bonds and by driving them. A second search with a learned potential proposed further paths. DFT followed the likeliest paths of the likeliest sorts, going by their tops and by how firmly their products are held. A product is its own path's, and a lower one may lie at another site. A saddle has a negative curvature in DFT, and was followed down on both sides. No barrier was searched for between the gas, the bound state and a path's own start. A lower path, or another reaction altogether, may exist.", "warnings": "The optimiser's points go through the program's interface for dynamics, which can warn of a trajectory's energy whenever the search jumps to an unrelated structure. A real change of electronic state at a given structure shows against its single point, and is then listed as a doubt.", "states": "All of these are r²SCAN+rVV10's, unless a key names another method. An atom's number is its place in the cell, and a bonded neighbour is any atom within about 1.3 times the sum of the covalent radii, which at a saddle can be a mere contact. Energies count from the surface before the step, with any arriving gas far away. An imaginary wavenumber is from DFT's curvature along a direction that the optimiser's model gave, so its size is a lower limit. A slab's gap and edges are those of the whole thin slab at its k-points, surface states and underside included, so they aren't the material's own. Where a molecule has no bound empty level, its LUMO is a state of its box. The dipole is the whole cell's, and is positive where its positive end is on top. Lists of vibrations hold the other atoms still, and so can give a smaller imaginary one. Positions are those of the molecule and the atoms that hold it, with the vacuum along +z."}, "known_errors": ["This method's transition states missed our check against measurements: r²SCAN+rVV10 put 18 of 19, mostly of small molecules on silicon and metals, lower against the gas than experiments do, and was off by 0.38 eV on average (76% of their mean size, or 3.7 decades in a rate at 250 °C), and rev-vdW-DF2 by 0.30 eV (59%). A second check judged r²SCAN+rVV10's mean errors by pass marks that we fixed beforehand. Its measurements are mostly of small molecules, and its desorptions mostly of weakly bound ones, near 200 K. The 55 free-energy barriers to desorption from metals were 22% off, mostly too high, which passes, but is no better than guessing one value for all (rev-vdW-DF2 was 30% off, mostly too low, and misses). Without Au and Ag r²SCAN+rVV10's error is 32%, which would miss. The 31 on bare oxides and graphite were 18% off, which passes (rev-vdW-DF2 was 29% off, and misses). The 20 prefactors of desorption were 1.5 decades off, mostly too high, which only just passes, but is no better than guessing one value for all. The 16 free-energy barriers to a first reaction on metals were 26% off, mostly too low, which misses (rev-vdW-DF2 was 26% off, mostly too low, and misses). The 14 free-energy barriers to a layer's decomposition on metals were 51% off, mostly too high, which misses, and is no better than guessing one value for all (rev-vdW-DF2 was 50% off, and misses). The worst was four times too high, in a perfect layer that left its fragments no free site, and 3 more layers gave no value. The 10 chances that a precursor reacts at a collision were 4.2 decades off, too high in 8, which misses, and is no better than guessing one value for all (rev-vdW-DF2 was 4.0 decades off, too high in 8, and misses). About half of those references are our estimates from the dose that saturates a face, whereas the calculation is for its best site. The 12 chances that H₂ or CH₄ reacts at a collision with a metal were 1.6 decades off, too high in 12, which passes (rev-vdW-DF2 was 1.0 decades off, too high in 10, and passes). The 43 full layers' densities were 27% off, which misses. On metals the outcome was right for 42 of 43 molecules that react on heating, and 18 of 27 that leave whole, which misses. Another 5 of its slowest cases hadn't ended. No rate was checked for a precursor of Mo, Ru or Hf, on a native oxide, or for any precursor on a layer.", "In r²SCAN+rVV10, 39 bound states moved by 0.02 eV on average (1% of the binding), and by 0.2 eV at most. The tops of 34 fastest reactions moved by 0.11 eV (11% of the barrier): four were lower by 0.1 to 0.5 eV, and three were higher, the worst by 0.8 and 1.2 eV. Once a slower reaction's top fell by 0.5 eV, which made it the fastest. Both searches share their potentials and their rules for sites, so they can miss the same path.", "Outside the rates, energies are electronic ones, extrapolated to no smearing, with no zero-point, thermal or entropy terms and no spin–orbit coupling. They hold for this slab and coverage, and the slab's size wasn't varied for this case.", "The face is one ideal slab, without steps, defects or impurities other than any that its description names, and it carries one such molecule in each cell.", "These are calculated steps on ideal slabs, and no forecast of whether or where a film grows, even where the methods agree. A rule that we built on such steps called 22 of 50 published cases of selective deposition rightly (44%), where always saying “no selectivity” gets 25."], "doubts": ["Its Cl are crowded, as close as about 3 Å, so taking one off also releases strain."], "binding": {"value": {"quantity": "adsorption energy, which is negative where it binds. With its sign turned it's the barrier to desorption, if none lies in the way of adsorption", "eV": {"r²SCAN+rVV10": -0.97, "HSE06-D3(BJ)": -1.2, "optB88-vdW": -1.29, "rev-vdW-DF2": -0.87, "ωB97M-V": -1.15}, "agreement": "The slab's 5 methods with dispersion agree on the sign, and span 0.42 eV, or 43% of r²SCAN+rVV10's value."}, "relaxed_poses_above_the_lowest_in_r²SCAN+rVV10_eV": "0.00, 0.00, 0.00, 0.01, 0.02, 0.04. These are the relaxations' own energies, before any search for a lower magnetic state.", "held_by": "no bond or hydrogen bond, going by distances", "shortest_distances_Å": {"its H to the face's Cl": 2.81}, "states": {"the surface alone": {"bonded_neighbours_Å": {"Cl112": "Hf108 2.56, Hf90 2.56", "Cl116": "Hf107 2.56, Hf95 2.70"}, "bader_charges_e": {"Cl112": -0.66, "Cl116": -0.66}, "gap_eV": {"r²SCAN+rVV10": 3.65, "HSE06-D3(BJ)": 4.64}, "band_edges_from_the_vacuum_eV": {"r²SCAN+rVV10": {"highest_filled": -7.85, "lowest_empty": -4.2}, "HSE06-D3(BJ)": {"highest_filled": -8.45, "lowest_empty": -3.81}}, "dipole_e_Å": -0.02}, "the free molecule": {"bonded_neighbours_Å": {"Hf121": "O126 1.92, O168 1.92, O140 1.92, O154 1.92", "H156": "C150 1.09", "H158": "C152 1.09"}, "bader_charges_e": {"Hf121": 2.64, "H156": -0.01, "H158": -0.01}, "homo_lumo_gap_eV": {"r²SCAN+rVV10": 5.77, "HSE06-D3(BJ)": 6.29}}, "the bound molecule": {"bonded_neighbours_Å": {"Cl112": "Hf90 2.56, Hf108 2.56", "Cl116": "Hf107 2.55, Hf95 2.69", "Hf121": "O126 1.92, O168 1.92, O140 1.92, O154 1.93", "H156": "C150 1.09", "H158": "C152 1.09"}, "bader_charges_e": {"Cl112": -0.66, "Cl116": -0.66, "Hf121": 2.64, "H156": -0.01, "H158": -0.01, "sum over the atoms from the gas": 0.01}, "gap_eV": {"r²SCAN+rVV10": 2.07, "HSE06-D3(BJ)": 3.21}, "dipole_e_Å": 0.04}}, "vibrations": {"method": "r²SCAN+rVV10, harmonic, with imaginary wavenumbers written as negative", "moving_atoms": "C16H36HfO4", "zero_point_energy_less_the_reactants_eV": 0.03, "wavenumbers_per_cm": [3107, 3103, 3102, 3102, 3101, 3101, 3099, 3099, 3099, 3098, 3097, 3097, 3095, 3094, 3094, 3093, 3092, 3091, 3090, 3090, 3088, 3086, 3085, 3083, 3024, 3018, 3018, 3017, 3015, 3015, 3011, 3010, 3007, 3007, 3004, 3003, 1509, 1506, 1503, 1502, 1489, 1489, 1489, 1488, 1487, 1484, 1483, 1482, 1475, 1475, 1474, 1474, 1473, 1469, 1468, 1465, 1461, 1460, 1458, 1456, 1405, 1402, 1400, 1399, 1377, 1377, 1376, 1374, 1373, 1371, 1370, 1369, 1255, 1252, 1252, 1250, 1250, 1248, 1248, 1246, 1245, 1205, 1201, 1199, 1090, 1054, 1051, 1048, 1045, 1043, 1043, 1041, 1040, 1039, 1038, 1029, 951, 951, 950, 949, 914, 911, 910, 910, 909, 909, 909, 908, 795, 794, 793, 792, 534, 531, 530, 526, 483, 481, 480, 477, 476, 471, 470, 469, 355, 354, 352, 351, 350, 346, 343, 343, 307, 305, 301, 298, 292, 290, 280, 278, 269, 268, 267, 238, 234, 232, 231, 216, 149, 146, 142, 134, 133, 77, 73, 58, 52, 50, 47, 41, 33, 27, 24, 23, 18, 17, 10, 7, -3, -12, -14]}, "positions_Å": "Hf90 1.55 1.67 14.41; Hf95 2.13 5.70 14.57; Hf107 4.92 7.12 15.13; Hf108 -1.35 3.44 15.14; Cl112 0.31 2.16 16.60; Cl116 2.98 6.96 16.79; Hf121 3.21 3.67 21.82; C122 2.13 4.43 25.65; C123 3.25 3.53 25.13; C124 2.97 2.07 25.46; C125 4.60 3.97 25.71; O126 3.31 3.67 23.73; H127 2.04 4.36 26.73; H128 2.33 5.47 25.39; H129 1.18 4.14 25.20; H130 2.02 1.77 25.02; H131 2.93 1.91 26.54; H132 3.76 1.44 25.04; H133 5.39 3.33 25.31; H134 4.60 3.89 26.80; H135 4.81 5.00 25.43; C136 1.95 0.29 20.23; C137 3.38 0.55 20.70; C138 4.37 0.41 19.54; C139 3.76 -0.39 21.84; O140 3.45 1.88 21.17; H141 1.68 0.99 19.44; H142 1.85 -0.73 19.84; H143 1.26 0.41 21.06; H144 4.35 -0.60 19.14; H145 4.11 1.12 18.75; H146 5.38 0.64 19.88; H147 4.77 -0.17 22.19; H148 3.07 -0.26 22.67; H149 3.73 -1.43 21.51; C150 -0.26 4.10 19.69; C151 0.52 5.08 20.57; C152 1.24 6.11 19.71; C153 -0.42 5.76 21.56; O154 1.49 4.34 21.29; H155 -1.02 4.62 19.10; H156 0.44 3.59 19.02; H157 -0.75 3.34 20.30; H158 1.94 5.60 19.04; H159 1.81 6.79 20.33; H160 0.53 6.69 19.11; H161 -1.19 6.33 21.04; H162 -0.90 5.01 22.20; H163 0.15 6.44 22.21; C164 6.56 5.87 21.95; C165 5.81 5.41 20.71; C166 6.64 4.40 19.92; C167 5.44 6.60 19.83; O168 4.61 4.79 21.11; H169 7.50 6.36 21.69; H170 5.95 6.57 22.52; H171 6.79 5.01 22.59; H172 7.57 4.84 19.57; H173 6.07 4.04 19.06; H174 6.88 3.54 20.56; H175 6.33 7.11 19.46; H176 4.84 7.32 20.40; H177 4.84 6.26 18.98"}, "reactions": [{"sort": "a swap of its OtBu for the face's Cl", "equation": "Cl* + Hf(OtBu)₄ → OtBu* + HfCl(OtBu)₃", "reacting_bonds": {"where_the_path's_search_began": "in place of a Cl atom bonded to one Hf", "bonds_to_form": ["Hf121–Cl119", "O126–Hf102"], "bonds_to_break": ["Hf121–O126"], "bonds_free_to_break_or_stay": ["Cl119–Hf102"]}, "outcome": "One saddle was found on the path.", "doubts": ["Some of these results are doubtful; see the notes after them."], "values": [{"quantity": "barrier, from the bound molecule to the highest saddle", "eV": {"r²SCAN+rVV10": 2.26, "HSE06-D3(BJ)": 2.45, "optB88-vdW": 2.01, "rev-vdW-DF2": 2.2, "ωB97M-V": 2.19}, "agreement": "The slab's 5 methods with dispersion span 0.44 eV, or 19% of r²SCAN+rVV10's value."}, {"quantity": "energy of the highest saddle, from the reactants apart", "eV": {"r²SCAN+rVV10": 1.29, "HSE06-D3(BJ)": 1.25, "optB88-vdW": 0.73, "rev-vdW-DF2": 1.33, "ωB97M-V": 1.05}, "agreement": "The slab's 5 methods with dispersion agree on the sign, and span 0.60 eV, or 47% of r²SCAN+rVV10's value."}, {"quantity": "reaction energy with all the products on the surface, from the reactants apart", "eV": {"r²SCAN+rVV10": -1.04, "HSE06-D3(BJ)": -1.22, "optB88-vdW": -1.39, "rev-vdW-DF2": -0.93, "ωB97M-V": -1.17}, "agreement": "The slab's 5 methods with dispersion agree on the sign, and span 0.46 eV, or 44% of r²SCAN+rVV10's value."}, {"quantity": "reaction energy with the by-product in the gas, from the reactants apart", "eV": {"r²SCAN+rVV10": -0.36, "HSE06-D3(BJ)": -0.35, "optB88-vdW": -0.45, "rev-vdW-DF2": -0.35, "ωB97M-V": -0.37}, "agreement": "The slab's 5 methods with dispersion agree on the sign, and span 0.10 eV, or 28% of r²SCAN+rVV10's value."}, {"quantity": "desorption energy of the by-product, which includes the surface's relaxation afterwards, with no barrier searched for", "eV": {"r²SCAN+rVV10": 0.68, "HSE06-D3(BJ)": 0.87, "optB88-vdW": 0.94, "rev-vdW-DF2": 0.59, "ωB97M-V": 0.8}, "agreement": "The slab's 5 methods with dispersion agree on the sign, and span 0.35 eV, or 51% of r²SCAN+rVV10's value."}], "states": [{"state": "the path's start", "is": "a minimum", "energy_eV": 1.12, "lengths_Å": {"Hf121–Cl119": 2.72, "O126–Hf102": 2.28, "Hf121–O126": 2.25, "Cl119–Hf102": 2.55}, "bonded_neighbours_Å": {"Hf102": "O105 2.03, O99 2.06, O92 2.14, O126 2.28, Cl119 2.55, Cl110 2.65, Cl113 2.93", "Cl119": "Hf102 2.55, Hf121 2.72", "Hf121": "O168 1.92, O140 1.92, O154 1.93, O126 2.25, Cl119 2.72", "O126": "C123 1.51, Hf121 2.25, Hf102 2.28"}, "bader_charges_e": {"Hf102": 2.68, "Cl119": -0.7, "Hf121": 2.62, "O126": -1.21, "sum over the atoms from the gas": 0.07}, "gap_eV": {"r²SCAN+rVV10": 3.09, "HSE06-D3(BJ)": 4.23}, "dipole_e_Å": 0.95, "other_bonds_since_the_reactants": "Hf102–Cl113 formed, and O78–Hf102 and O85–Hf102 parted"}, {"state": "the saddle", "is": "a saddle", "energy_eV": 1.29, "lengths_Å": {"Hf121–Cl119": 2.58, "O126–Hf102": 2.04, "Hf121–O126": 2.9, "Cl119–Hf102": 2.73}, "angles_deg": {"O126–Hf121–Cl119": 60, "Hf102–Cl119–Hf121": 99, "Hf121–O126–Hf102": 109, "Cl119–Hf102–O126": 69}, "imaginary_wavenumber_per_cm": 29, "bonded_neighbours_Å": {"Hf102": "O126 2.04, O105 2.05, O99 2.08, O92 2.12, Cl110 2.68, Cl119 2.73, Cl113 2.96", "Cl119": "Hf121 2.58, Hf102 2.73", "Hf121": "O154 1.89, O168 1.91, O140 1.92, Cl119 2.58, C124 2.82", "O126": "C123 1.48, Hf102 2.04"}, "bader_charges_e": {"Hf102": 2.68, "Cl119": -0.72, "Hf121": 2.6, "O126": -1.2}, "gap_eV": {"r²SCAN+rVV10": 3.45, "HSE06-D3(BJ)": 4.59}, "dipole_e_Å": 1.13, "other_bonds_since_the_reactants": "Hf102–Cl113 and Hf121–C124 formed, and O78–Hf102 and O85–Hf102 parted"}, {"state": "the path's end", "is": "a minimum", "energy_eV": -1.04, "lengths_Å": {"Hf121–Cl119": 2.37, "O126–Hf102": 1.92, "Hf121–O126": 6.21, "Cl119–Hf102": 6.87}, "bonded_neighbours_Å": {"Hf102": "O126 1.92, O99 1.99, O105 2.05, O92 2.09, O78 2.31, O85 2.36, Cl110 2.76", "Cl119": "Hf121 2.37", "Hf121": "O154 1.90, O168 1.91, O140 1.92, Cl119 2.37", "O126": "C123 1.44, Hf102 1.92"}, "bader_charges_e": {"Hf102": 2.68, "Cl119": -0.69, "Hf121": 2.58, "O126": -1.2}, "gap_eV": {"r²SCAN+rVV10": 3.18, "HSE06-D3(BJ)": 4.31}, "dipole_e_Å": 0.82}, {"state": "the surface after the step", "is": "a minimum", "lengths_Å": {"O126–Hf102": 1.92}, "bonded_neighbours_Å": {"Hf102": "O126 1.92, O99 2.00, O105 2.05, O92 2.10, O78 2.31, O85 2.35, Cl110 2.75", "O126": "C123 1.44, Hf102 1.92"}, "bader_charges_e": {"Hf102": 2.68, "O126": -1.2}, "gap_eV": {"r²SCAN+rVV10": 3.53, "HSE06-D3(BJ)": 4.61}, "band_edges_from_the_vacuum_eV": {"r²SCAN+rVV10": {"highest_filled": -7.16, "lowest_empty": -3.63}, "HSE06-D3(BJ)": {"highest_filled": -7.87, "lowest_empty": -3.26}}, "dipole_e_Å": 0.39}, {"state": "the leaving gas", "is": "a molecule of HfC₁₂H₂₇O₃Cl", "lengths_Å": {"Hf121–Cl119": 2.37}, "bonded_neighbours_Å": {"Cl119": "Hf121 2.37", "Hf121": "O168 1.90, O154 1.90, O140 1.90, Cl119 2.37"}, "bader_charges_e": {"Cl119": -0.7, "Hf121": 2.58}, "homo_lumo_gap_eV": {"r²SCAN+rVV10": 6.15, "HSE06-D3(BJ)": 6.69}}], "vibrations_at_its_top": {"method": "r²SCAN+rVV10, harmonic, with imaginary wavenumbers written as negative", "moving_atoms": "C16H36ClHfO4", "zero_point_energy_less_the_reactants_eV": 0.13, "wavenumbers_per_cm": [3197, 3167, 3142, 3137, 3130, 3129, 3125, 3119, 3117, 3113, 3113, 3111, 3110, 3105, 3104, 3104, 3102, 3100, 3099, 3096, 3096, 3096, 3094, 3090, 3045, 3038, 3035, 3029, 3028, 3027, 3027, 3025, 3021, 3020, 3017, 3014, 1554, 1523, 1508, 1507, 1503, 1497, 1493, 1490, 1489, 1487, 1486, 1483, 1480, 1477, 1476, 1474, 1471, 1470, 1470, 1466, 1460, 1459, 1457, 1455, 1410, 1407, 1406, 1401, 1384, 1381, 1380, 1378, 1377, 1374, 1372, 1367, 1262, 1259, 1255, 1253, 1252, 1247, 1246, 1245, 1209, 1187, 1183, 1167, 1047, 1042, 1040, 1040, 1039, 1039, 1038, 1037, 1035, 993, 974, 954, 952, 948, 947, 929, 921, 914, 913, 913, 911, 907, 907, 857, 799, 794, 790, 769, 567, 543, 534, 525, 491, 479, 476, 473, 469, 464, 459, 454, 427, 420, 380, 368, 362, 360, 356, 353, 349, 310, 305, 296, 288, 280, 278, 275, 272, 267, 266, 254, 242, 240, 229, 220, 212, 208, 201, 187, 181, 163, 151, 139, 135, 132, 126, 122, 108, 95, 88, 86, 68, 64, 57, 51, 46, 44, 27, 17, -5, -34]}, "positions_Å": {"the saddle": "O92 0.85 7.37 14.87; O99 -1.59 8.80 15.26; Hf102 -0.81 7.10 16.17; O105 -1.99 5.59 15.44; Cl110 0.63 4.84 16.24; Cl113 0.82 9.48 16.84; Cl119 -2.77 7.87 17.90; Hf121 -1.31 8.91 19.76; C122 1.30 5.29 19.29; C123 -0.15 5.72 19.11; C124 -0.63 6.27 20.45; C125 -1.11 4.58 18.81; O126 -0.23 6.80 18.10; H127 1.39 4.74 20.23; H128 1.68 4.65 18.49; H129 1.94 6.17 19.35; H130 -0.01 7.08 20.81; H131 -0.58 5.48 21.21; H132 -1.69 6.53 20.40; H133 -2.11 4.97 18.61; H134 -1.18 3.92 19.67; H135 -0.80 3.95 17.99; C136 1.40 10.22 22.41; C137 1.68 9.47 21.12; C138 2.45 8.19 21.42; C139 2.48 10.32 20.13; O140 0.44 9.14 20.51; H141 0.79 9.61 23.08; H142 2.34 10.46 22.93; H143 0.88 11.16 22.22; H144 3.39 8.43 21.93; H145 1.87 7.53 22.07; H146 2.69 7.66 20.50; H147 2.69 9.75 19.23; H148 1.92 11.21 19.84; H149 3.43 10.63 20.57; C150 -2.21 11.72 21.72; C151 -1.92 11.99 20.25; C152 -3.10 12.71 19.61; C153 -0.63 12.79 20.10; O154 -1.75 10.75 19.56; H155 -2.23 12.67 22.27; H156 -3.17 11.23 21.84; H157 -1.44 11.09 22.16; H158 -3.97 12.05 19.57; H159 -2.86 13.03 18.60; H160 -3.36 13.59 20.20; H161 -0.76 13.81 20.47; H162 0.17 12.31 20.66; H163 -0.34 12.85 19.05; C164 -4.14 6.69 21.39; C165 -3.88 8.18 21.61; C166 -3.90 8.51 23.10; C167 -4.90 9.01 20.84; O168 -2.57 8.48 21.12; H169 -5.14 6.43 21.75; H170 -4.08 6.45 20.33; H171 -3.41 6.09 21.94; H172 -3.14 7.93 23.63; H173 -4.88 8.27 23.53; H174 -3.70 9.57 23.26; H175 -5.91 8.79 21.20; H176 -4.86 8.77 19.78; H177 -4.71 10.08 20.96", "the surface after the step": "O78 -1.12 6.49 12.90; O85 -3.24 7.35 14.19; O92 0.87 7.41 14.55; O99 -1.52 8.99 14.84; Hf102 -1.11 7.06 15.15; O105 -2.18 5.31 15.24; Cl110 0.43 5.05 16.23; C122 -0.02 7.17 19.05; C123 -1.42 7.09 18.45; C124 -2.31 8.16 19.06; C125 -2.03 5.71 18.69; O126 -1.33 7.32 17.03; H127 -0.08 6.99 20.13; H128 0.65 6.42 18.63; H129 0.42 8.15 18.89; H130 -1.86 9.14 18.95; H131 -2.44 7.96 20.13; H132 -3.29 8.16 18.59; H133 -3.01 5.64 18.22; H134 -2.15 5.55 19.76; H135 -1.39 4.92 18.30"}, "notes_on_the_results": {"doubts": ["The path's start lies 1.12 eV above the reactants apart. No path up to it was converged, so a higher saddle may lie there.", "In the saddle the molecule comes within 2.2 Å of its periodic image, so the values are those of a crowded layer."]}}], "rates": {"about": "Rates are by transition-state theory, from each named method's energies on r²SCAN+rVV10's structures, with a value for each temperature. The spread is the range of the methods' logarithms. rev-vdW-DF2 and optB88-vdW are close kin, so their agreement shows little. Gases are ideal, with their translation, rigid rotation, symmetry number and spin. Calculated vibrations are r²SCAN+rVV10's harmonic ones, of the whole molecule and of the surface's light atoms that it engages. A small imaginary one counts as real, and any under 50 cm⁻¹ is raised to that. Every site is taken to cover 0.2 nm², to match the calculated one, to ignore its neighbours and to trap each molecule that strikes it while it's empty. Desorption follows from that by detailed balance. “At once” marks a constant over kT/h, about 10¹³ s⁻¹, where this theory fails and no spread is given. A reaction's rate is how fast an unreacted site is converted for good, if that were its only reaction. A product can fall back until its by-product leaves, or until a further step uses it up, which is assumed to take a second. Only the time that a site spends unreacted is counted, so a rate can exceed that step's. The rate includes the wait for a molecule, so it can't exceed the collisions, and methods that all reach that limit may still differ on the barrier. Tunnelling, other conformers and a weakly bound molecule's free gliding are left out, so the spread isn't the whole error. These are single steps on an ideal face, and not rates of growth.", "celsius": [150, 250, 350, 450], "gas_pressure_Pa": 10, "log10_collisions_with_a_site_per_second": [4.1, 4.0, 4.0, 4.0], "the_whole_molecule": {"vibrations": "calculated", "entropy_of_adsorption_J_per_mol_K_at_250_C_and_1_bar": -218, "desorption": {"log10_prefactor_per_second_at_250_C": 19.2, "arrhenius_activation_energy_eV_at_250_C": {"r²SCAN+rVV10": 0.87, "rev-vdW-DF2": 0.77, "optB88-vdW": 1.19, "HSE06-D3(BJ)": 1.1, "ωB97M-V": 1.05}, "log10_rate_constant_per_second": {"r²SCAN+rVV10": [8.8, 10.8, 12.2, 13.1], "rev-vdW-DF2": [10.0, 11.8, 12.9, "at once"], "optB88-vdW": [5.0, 7.7, 9.5, 10.8], "HSE06-D3(BJ)": [6.1, 8.6, 10.3, 11.5], "ωB97M-V": [6.7, 9.1, 10.7, 11.8], "spread": [5.0, 4.1, 3.4, null]}}, "log10_share_of_sites_taken_if_it_did_not_react": {"r²SCAN+rVV10": [-4.8, -6.8, -8.2, -9.1], "rev-vdW-DF2": [-5.9, -7.7, -9.0, -9.8], "optB88-vdW": [-1.0, -3.7, -5.6, -6.9], "HSE06-D3(BJ)": [-2.0, -4.6, -6.3, -7.5], "ωB97M-V": [-2.6, -5.1, -6.7, -7.9], "spread": [4.9, 4.0, 3.4, 2.9]}}, "reactions": [{"equation": "Cl* + Hf(OtBu)₄ → OtBu* + HfCl(OtBu)₃", "vibrations": "calculated", "over_its_transition_state_from_the_bound_molecule": {"log10_prefactor_per_second_at_250_C": 8.7, "arrhenius_activation_energy_eV_at_250_C": {"r²SCAN+rVV10": 2.3, "rev-vdW-DF2": 2.24, "optB88-vdW": 2.05, "HSE06-D3(BJ)": 2.49, "ωB97M-V": 2.23}, "log10_rate_constant_per_second": {"r²SCAN+rVV10": [-18.7, -13.5, -9.9, -7.3], "rev-vdW-DF2": [-18.0, -12.9, -9.5, -7.0], "optB88-vdW": [-15.8, -11.1, -7.9, -5.6], "HSE06-D3(BJ)": [-21.0, -15.3, -11.5, -8.7], "ωB97M-V": [-17.9, -12.8, -9.4, -6.9], "spread": [5.2, 4.2, 3.6, 3.1]}}, "log10_reverse_rate_constant_per_second": {"r²SCAN+rVV10": [-18.6, -13.2, -9.6, -6.9], "rev-vdW-DF2": [-17.8, -12.6, -9.0, -6.5], "optB88-vdW": [-16.0, -11.1, -7.8, -5.4], "HSE06-D3(BJ)": [-20.2, -14.5, -10.7, -7.9], "ωB97M-V": [-17.2, -12.1, -8.6, -6.1], "spread": [4.2, 3.4, 2.9, 2.5]}, "desorption_of_its_by_product": {"log10_rate_constant_per_second": {"r²SCAN+rVV10": [11.8, "at once", "at once", "at once"], "rev-vdW-DF2": [12.9, "at once", "at once", "at once"], "optB88-vdW": [8.7, 10.6, 11.9, 12.8], "HSE06-D3(BJ)": [9.5, 11.3, 12.5, "at once"], "ωB97M-V": [10.4, 12.0, 13.0, "at once"], "spread": [4.2, null, null, null]}}, "log10_chance_that_a_colliding_molecule_reacts_before_it_leaves": {"r²SCAN+rVV10": [-27.5, -24.3, -22.1, -20.4], "rev-vdW-DF2": [-28.0, -24.7, -22.4, -20.7], "optB88-vdW": [-20.8, -18.8, -17.5, -16.5], "HSE06-D3(BJ)": [-27.0, -23.9, -21.7, -20.1], "ωB97M-V": [-24.6, -22.0, -20.1, -18.7], "spread": [7.2, 5.9, 4.9, 4.2]}, "log10_rate_per_site_per_second": {"r²SCAN+rVV10": [-23.5, -20.3, -18.1, -16.5], "rev-vdW-DF2": [-24.0, -20.7, -18.4, -16.8], "optB88-vdW": [-16.8, -14.8, -13.5, -12.5], "HSE06-D3(BJ)": [-23.0, -19.9, -17.7, -16.2], "ωB97M-V": [-20.6, -17.9, -16.1, -14.8], "spread": [7.2, 5.9, 4.9, 4.3]}}]}, "run_times": ["placing of the adsorbate's starts, by geometry alone: 11 s on 4 vCPUs (AMD EPYC).", "relaxations with a learned potential, and not DFT, 2 runs (177 atoms): 2 to 77 s each on one shared H100.", "anneals by molecular dynamics, and relaxations with a learned potential, and not DFT, 2 runs (133 to 177 atoms): 48 to 53 s each on one shared H100.", "search for poses with the learned potential PET-MAD-S 1.6.0 and D3 (177 atoms): 3,800 s on 16 vCPUs (AMD EPYC).", "r²SCAN+rVV10 relaxation, with the learned potential PET-MAD choosing the steps, 10 runs (120 to 177 atoms): 61 to 847 s each on 16 vCPUs (AMD EPYC, Intel Xeon).", "r²SCAN+rVV10 single point, with a search for lower electronic states, 8 runs (120 to 177 atoms): 125 to 908 s each on 16 vCPUs (AMD EPYC, Intel Xeon).", "r²SCAN+rVV10 relaxation of a molecule in the DFT code, with the learned potential PET-MAD choosing the steps, 2 runs (44 to 57 atoms): 172 to 354 s each on 16 vCPUs (AMD EPYC, Intel Xeon).", "r²SCAN+rVV10 single point of a molecule in the DFT code, with a search for lower electronic states, 2 runs (44 to 57 atoms): 72 to 237 s each on 16 vCPUs (AMD EPYC, Intel Xeon).", "search for the step's paths with the learned potential PET-MAD and D3(BJ) (177 atoms): 10,153 s on 16 vCPUs (AMD EPYC).", "first guesses at the step's saddles with the learned potential PET-MAD and D3(BJ) (177 atoms): 1,633 s on 16 vCPUs (AMD EPYC).", "searches for saddles and their ends with a learned potential, and not DFT, 3 runs (177 atoms): 35 to 292 s each on one shared H100.", "turning groups about their bonds, with no energies: 5 s on 4 vCPUs (AMD EPYC).", "checks of the proposed structures with the learned potential PET-MAD and D3(BJ) (177 atoms): 713 s on 8 vCPUs (AMD EPYC).", "r²SCAN+rVV10 search for saddles and their ends in the DFT code, with the learned potential PET-MAD choosing the steps (177 atoms): 922 s on 32 vCPUs (AMD EPYC).", "rev-vdW-DF2 single point of a molecule in the DFT code, with a search for lower electronic states, 2 runs (44 to 57 atoms): 38 to 96 s each on 16 vCPUs (AMD EPYC, Intel Xeon).", "optB88-vdW single point of a molecule in the DFT code, with a search for lower electronic states, 2 runs (44 to 57 atoms): 37 to 98 s each on 16 vCPUs (AMD EPYC, Intel Xeon).", "HSE06-D3(BJ) single point of a molecule in the DFT code, with a search for lower electronic states (57 atoms): 13 s on one H200.", "ωB97M-V single point of a molecule in the DFT code, with a search for lower electronic states (57 atoms): 29 s on one H200.", "HSE06-D3(BJ) single point of a molecule in the DFT code, with a search for lower electronic states (44 atoms): 186 s on 16 vCPUs (Intel Xeon).", "ωB97M-V single point of a molecule in the DFT code, with a search for lower electronic states (44 atoms): 549 s on 16 vCPUs (Intel Xeon).", "rev-vdW-DF2 single point, with a search for lower electronic states, 2 runs (120 to 177 atoms): 307 to 342 s each on 16 vCPUs (Intel Xeon).", "optB88-vdW single point, with a search for lower electronic states, 2 runs (120 to 177 atoms): 88 to 108 s each on 16 vCPUs (AMD EPYC).", "HSE06-D3(BJ) single point, with a search for lower electronic states, 2 runs (120 to 177 atoms): 578 to 1,448 s each on 16 vCPUs (AMD EPYC).", "a run of the DFT code that needed more memory, 3 runs (120 to 177 atoms): 1,229 to 5,646 s each on 16 vCPUs (AMD EPYC, Intel Xeon).", "ωB97M-V single point, with a search for lower electronic states, 2 runs (120 to 177 atoms): 3,181 to 3,576 s each on 32 vCPUs (Intel Xeon).", "rev-vdW-DF2 single points on 4 structures in the DFT code, with a search for lower electronic states (177 atoms): 1,517 s on 16 vCPUs (Intel Xeon).", "optB88-vdW single points on 4 structures in the DFT code, with a search for lower electronic states (177 atoms): 1,607 s on 16 vCPUs (Intel Xeon).", "HSE06-D3(BJ) single points on 4 structures in the DFT code, with a search for lower electronic states (177 atoms): 8,495 s on 16 vCPUs (Intel Xeon).", "ωB97M-V single points on 4 structures in the DFT code, with a search for lower electronic states (177 atoms): 6,807 s on 32 vCPUs (AMD EPYC).", "r²SCAN+rVV10 force constants by finite differences in the DFT code, 21 runs (44 to 177 atoms): 158 to 4,660 s each on 16 vCPUs (AMD EPYC, Intel Xeon)."]}